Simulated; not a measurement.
{"formula": "YPtAl3", "space_group": "P2_1/m", "property": "orbital make-up of the electronic states", "method": {"name": "r²SCAN, with Löwdin's projections of the states", "program": "our DFT code", "known_error": "In our tests on 61 crystals, our DFT code and VASP agreed within 0.05 eV on a centre and 1 point on a share nine times in ten, but another choice of orbitals often changes a share by 10 to 60% of itself, and typically moves a centre by 0.1 eV, or by 0.3 for an early metal's d and 0.7 for a metal's p."}, "notes": ["Our DFT code projects the states on free atoms' orbitals, made orthogonal by Löwdin's method, and our own script averages over energy, so counts and shares are approximate.", "A shell's centre is the mean energy of the middle 80% of its filled states, over all its element's atoms, and its marks are the means around their 10% and 90% points. Its count includes its share of the bonds, so a formally empty shell has one too.", "Energies are from the Fermi level, and states are counted down to −12 eV, or −17 for Y 4d and Al 3p. A shell may have gaps between its marks, so its centre is a mean and needn't be a level. Weight in a distant band can pull a mark far out, and the centre too.", "Densities of states are of both spins, and are converged to about 5%, except beside narrow peaks and in dips. Those at the Fermi level are averaged over about 0.1 eV, so beside a steep edge they take in its tail.", "The rest of the states lies in shells that aren't named, such as most elements' outer s, or in no orbital, as between the atoms. Most metals' empty p shells aren't projected on, so their neighbours' counts and shares take in part of that weight.", "The d shell of Y is wide enough to take in part of the neighbours' states, so its weight in the filled states and at the Fermi level can be too high.", "These states are calculated without spin–orbit coupling, which would split Pt 5d."], "caution": "The crystal's structure or ground state is in some doubt; see the notes after the results.", "structure": {"cell": {"a": 6.788, "b": 4.168, "c": 6.865, "beta": 105.13}, "sites": [["Y", "2e", 0.1944, 0.25, 0.1729], ["Pt", "2e", 0.4515, 0.25, 0.7372], ["Al", "2e", 0.0744, 0.25, 0.646], ["Al", "2e", 0.6569, 0.25, 0.483], ["Al", "2e", 0.6698, 0.25, 0.0973]], "relaxed_in": "r²SCAN", "starting_structure": "a calculated one from the Alexandria database"}, "values": {"filled_shells": {"Y 4d": {"electrons_per_atom": 2.2, "centre_eV": -2.1, "lower_mark_eV": -6.0, "upper_mark_eV": -0.3}, "Pt 5d": {"electrons_per_atom": 9.0, "centre_eV": -4.56, "lower_mark_eV": -6.0, "upper_mark_eV": -2.6}, "Al 3p": {"electrons_per_atom": 2.2, "centre_eV": -3.53, "lower_mark_eV": -7.6, "upper_mark_eV": -0.7}}, "states_at_the_fermi_level_per_eV_per_atom": 0.36, "mean_states_per_eV_per_atom_in_ranges_from_the_fermi_level": {"−1.5 to 0 eV": 0.46, "−0.3 to 0 eV": 0.38, "0 to 0.3 eV": 0.36, "0 to 1.5 eV": 0.32}, "shares_at_the_fermi_level_percent": {"Al 3p": 40, "Y 4d": 37, "Pt 5d": 9, "the rest": 14}, "states_at_the_fermi_level_per_eV_per_atom_of_its_element": {"Y 4d": 0.67, "Pt 5d": 0.16, "Al 3p": 0.24}}, "ground_state": {"method": "r²SCAN", "program": "our DFT code", "energy_above_hull_meV_per_atom": 77, "magnetic_order": "none"}, "notes_on_the_results": {"notes": ["Within 1.5 eV of the Fermi level the density of states, per eV and atom and averaged over about 0.1 eV, is highest (0.57) at −1.30 eV. Within 1.5 eV of the Fermi level it is lowest (0.25) at +1.20 eV.", "The remaining notes are on the crystal's structure and ground state.", "Another structure of this formula, one built by analogy with a form of YNiAl₃, in space group Pnma, lies 15 meV per atom below the crystal."]}, "run_times": {"this_property": ["Our DFT code, r²SCAN single point with density of states (10 atoms, 324 k-points, 1,600-point k-mesh for the density of states): 39 s on 16 vCPUs (Intel Xeon)."]}}